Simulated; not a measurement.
{"formula": "Ca3Cd3CoO8", "space_group": "R-3m", "property": "refractive index and optical absorption", "method": {"name": "r²SCAN+U by independent particles, moved to HSE06's gap, without excitons, local fields, phonons or spin–orbit coupling", "program": "dft", "known_error": "We have no test on magnets, and in our tests on 54 other crystals with direct gaps over 1.2 eV, it missed the refractive index measured below the gap by 3% on average."}, "notes": ["In a magnet one shift for all transitions is crude, and those within an ion's own shell, which colour many such crystals, are missing.", "The onsets share the error of HSE06's gap. In our tests on 44 magnetic insulators of 3d metals, HSE06 missed the measured gap, mostly an edge of absorption, by 0.7 eV on average, and was usually too wide.", "The remaining notes are on the crystal's structure and ground state.", "In our tests on oxides, the gap in r²SCAN with a U missed measured ones by 0.5 eV on average, and was about as often too wide as too narrow.", "r²SCAN+U can choose the wrong magnetic order, or give one to a crystal that really has none."], "caution": "Some of these results are doubtful; see the notes after them.", "structure": {"cell": {"a": 6.603, "c": 15.938}, "sites": [["Ca", "9d", 0.5, 0, 0.5], ["Cd", "9e", 0.5, 0, 0], ["Co", "3a", 0, 0, 0], ["O", "6c", 0, 0, 0.2492], ["O", "18h", 0.1394, 0.8606, 0.0694]], "relaxed_in": "r²SCAN+U (U = 2.3 eV on Co)", "starting_structure": "a calculated one from the Alexandria database"}, "values": {"refractive_index_at_long_wavelengths": 2.08, "electronic_permittivity": 4.35, "refractive_index_at_589_nm": 2.19, "refractive_index_at_589_nm_by_polarisation": {"across c": 2.22, "along c": 2.13}, "birefringence_at_long_wavelengths": 0.071, "birefringence_at_589_nm": 0.091, "abbe_number": 12, "onset_of_direct_absorption_at_1_per_μm_eV": 3.1, "onset_above_band_gap_eV": 0.47, "onset_of_direct_absorption_at_10_per_μm_eV": 3.43, "direct_absorption_at_589_nm_per_μm": 0, "efficiency_of_an_ideal_solar_cell_0.5_μm_thick_by_direct_absorption_percent": 3.1}, "ground_state": {"method": "r²SCAN+U", "program": "dft", "energy_above_hull_meV_per_atom": 55, "magnetic_order": "antiferromagnetic"}, "notes_on_the_results": {"notes": ["Every transition is moved up by 1.14 eV, which makes the least direct gap 2.98 eV, as in HSE06. The band gap in HSE06 is 2.63 eV, and without phonons nothing is absorbed between the two.", "The transition across r²SCAN+U's least direct gap is forbidden or nearly so: its Kane energy 2|p|²/m is under 0.01 eV. No transition at that point up to 3.0 eV higher has a mean Kane energy of 1 eV.", "The polarisations' onsets lie close together: their spread, from where one reaches 1 per μm to where all do, is 0.02 eV.", "Up to 10 eV, the mean ε₂, smoothed by 0.1 eV, has peaks of 3.3 at 4.1 eV, 4.6 at 5.1 eV, 3.3 at 6.6 eV and 2.9 at 8.6 eV.", "Sunlight (AM1.5G) offers 4.7 mA/cm² above the band gap of 2.63 eV, of which a film 500 nm thick on a mirror, with no reflection at its front, absorbs 1.5 by direct transitions. With only the radiative loss of a perfect absorber with that gap, a film's efficiency would be 3.1%. With so indirect a gap a real film also absorbs with a phonon's help, as silicon does, and could be far more efficient.", "The order of its spins splits polarisations that the given structure makes alike, so the spread of the onsets is unsure, and the birefringence may owe something to that order."]}, "run_times": {"this_property": ["HSE06 single point with band energies (30 atoms, 24 k-points, bands at 6 k-points, spin-polarised): 1.8 min on 16 vCPUs (AMD EPYC).", "r²SCAN+U single point with independent-particle optics (30 atoms, 108 k-points, 283 bands, k·p interpolation between the k-points, spin-polarised): 4.4 min on 16 vCPUs (Intel Xeon).", "r²SCAN+U single point with independent-particle optics (30 atoms, 108 k-points, 1 k-point for the optics, 83 empty bands, spin-polarised): 1.9 min on 16 vCPUs (Intel Xeon).", "Together these used 2.2 vCPU-hours."]}}